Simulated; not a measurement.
{"formula": "RbLi6BiO6", "space_group": "R-3m", "property": "elastic stiffness", "method": {"name": "r²SCAN, from the stresses under strains of about 1% with the atoms relaxed, at 0 K", "program": "dft", "known_error": "In our tests of r²SCAN on semiconductors and insulators without moments, the bulk modulus was typically 6% from the measured one (167 crystals), and the shear modulus 4%, mostly too high (57)."}, "notes": ["The constants are the independent ones, in Voigt's notation, with x along a and y in the plane of a and b.", "The first three moduli are a polycrystal's, as Hill's means of Reuss's and Voigt's bounds, and they give the sound speeds and the Debye temperature. The hydrostatic bulk modulus is a single crystal's, in the limit of zero pressure. The minimum conductivity is Cahill's estimate of what vibrations alone would carry in the same solid fully disordered, at high temperature, and isn't the crystal's.", "An elastically stable crystal can still have unstable vibrations.", "The values leave out spin–orbit coupling.", "The remaining notes are on the crystal's structure and ground state.", "The gap in r²SCAN is typically 20 to 30% too narrow, by our tests."], "structure": {"cell": {"a": 8.448, "c": 7.331}, "sites": [["Rb", "3a", 0, 0, 0], ["Li", "18g", 0.3443, 0, 0.5], ["Bi", "3b", 0, 0, 0.5], ["O", "18h", 0.1235, 0.8765, 0.6545]], "relaxed_in": "r²SCAN", "starting_structure": "a calculated one, made by putting other elements into a structure from the Materials Project or the Crystallography Open Database and relaxing it with the learned potential PET-OMat"}, "values": {"bulk_modulus_GPa": 89.1, "shear_modulus_GPa": 53.9, "young_modulus_GPa": 135, "poisson_ratio": 0.25, "elastically_stable": true, "elastic_constants_GPa": {"C11": 160, "C12": 62.9, "C13": 40.5, "C33": 194, "C44": 54.2, "C14": 12.8}, "density_g_per_cm3": 4.75, "hydrostatic_bulk_modulus_GPa": 89.1, "bulk_modulus_bounds_GPa": [89.1, 89.1], "shear_modulus_bounds_GPa": [51.8, 56.1], "universal_anisotropy_index": 0.42, "bulk_over_shear_modulus": 1.65, "young_moduli_along_x_y_z_GPa": [127, 127, 179], "linear_compressibilities_along_x_y_z_per_TPa": [3.83, 3.83, 3.56], "longitudinal_sound_speed_km_per_s": 5.82, "transverse_sound_speed_km_per_s": 3.37, "mean_sound_speed_km_per_s": 3.74, "debye_temperature_K": 504, "minimum_lattice_thermal_conductivity_W_per_m_K": 1.4}, "ground_state": {"method": "r²SCAN", "program": "dft", "energy_above_hull_meV_per_atom": 0, "magnetic_order": "none"}, "run_times": {"this_property": ["r²SCAN relaxation in a fixed cell for the elastic constants, 4 runs (14 atoms, 144 k-points, 4 steps): 8 to 13 s each on 16 vCPUs (Intel Xeon), summing to 41 s."]}}